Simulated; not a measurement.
{"material": "amorphous SiO₂/largely crystalline HfO₂ with an oxide layer of 50% Ac and 50% Tl, at 3.6×10¹⁴ cations/cm²", "family": "thinner and thicker dipole layers between amorphous silica and largely crystalline hafnia", "design": {"dopant": "Ac", "codopant": "Tl", "share": 50, "cations": 4}, "added_cations_1e14_per_cm2": {"Ac": 1.81, "Tl": 1.81}, "method": "Learned potentials made this structure. NEP89 quenched the two films, and PET-MAD relaxed them, and then, with every mass set to 25 u, melted the middle of the stack at 5000 K, held it at 3200 K for 4.5 ps, cooled it to 1400 K in 9 ps and then to 100 K, and relaxed it. r²SCAN at 500 eV (PAW, Γ point, dipole correction) then relaxed it for up to 12 steps, towards 0.12 eV/Å. Atoms tagged 0 stayed where the potentials put them, and those tagged 2 moved as one body. The undoped stacks' and crystalline oxides' values were calculated beforehand in the DFT code, with the same PAW files. A threshold shift is the vacuum step of a blank, which is the same stack with a layer of HfO₂, less this stack's. The blank's layer has as many cations as this one. What HSE06 adds to the blank is taken from a blank with eight. No cell was tested for whether bonds still join the silica to the hafnia.", "check_against_measurements": "At this dose the method failed its check. With La, Al and Y, mean shifts from the blank were 0.165 V off, where predicting no shift gives 0.166, though the three came out in the measured order. From the stack with no layer, which wasn't the check's zero, they were 0.05 V off. The measured values were interpolated or scaled from other doses, and the other elements and quantities are unchecked at this one. No measured shift was compared for Ac. No measured shift was compared for Tl.", "limits": "There is no silicon channel, gate metal or fixed charge, and the layer was put at the interface by hand. The potentials have no explicit long-range electrostatics. PET-MAD's energies favour large dipoles more than r²SCAN's do, so it probably exaggerates differences between layers. The slab's free faces can set its gap. The melt's height is fixed by an assumed volume for each oxide, which the added thickness mostly repeats.", "note": "This is one small glass. Its step scatters from glass to glass by 0.6 to 1.2 V, depending on the layer, so only the mean of many is a prediction. A state's shares are as the DFT code divides it among the atoms, and another division would give other shares.", "zero_of_the_shifts": "The blank only adds HfO₂ to HfO₂, which should shift nothing, yet its vacuum step lies 0.21 ± 0.05 V from that of the stack with no layer, for an unknown cause. So the zero of these shifts is unsure by about that much, and those from the blank were mostly more negative than the measured ones.", "threshold_shift_of_all_cells_V": {"mean": -0.551, "standard_error": 0.073, "cells": 127, "mean_from_the_stack_with_no_layer": -0.332}, "r2SCAN": {"vacuum_step_hafnia_less_silica_eV": -0.699, "slab_gap_eV": 3.806, "highest_filled_state_shares": {"O": 0.65, "Si": 0.01, "Hf": 0.02, "Ac": 0.01, "Tl": 0.31}, "lowest_empty_state_shares": {"O": 0.39, "Si": 0.01, "Hf": 0.13, "Ac": 0.02, "Tl": 0.44}, "threshold_shift_V": -1.18, "largest_force_left_eV_per_angstrom": 0.09, "dopants": {"Ac": {"effective_coordination_number": 6.24, "oxygen_bond_angstrom": 2.568, "share_of_its_oxygens_on_Si": 0.33, "share_of_its_oxygens_on_Hf": 0.75}, "Tl": {"effective_coordination_number": 3.09, "oxygen_bond_angstrom": 2.635, "share_of_its_oxygens_on_Si": 0.5, "share_of_its_oxygens_on_Hf": 0.62}}, "Si_O_Si_bridges": 44, "oxygens_on_one_Si": 8, "O_O_bonds": 0}, "structure_from_the_learned_potentials": {"cell_angstrom": [10.5, 10.5, 28.0], "elements": "O Si Si O O Si Si O O Si O O O O O O Si Si O O O O O Si O O O O O Si O O Si Si Si O O O O O Si O Si O O Si O Si O O O O O O Si Si Si O Si O Si O O O O O Si Si Si O O O O O Hf O O O O O Hf O Hf O Hf O O O O Hf O O O O O Hf O Hf Hf O Hf O O Hf Hf O O O O Hf O O Hf O O Hf Hf O Hf Hf O Hf Hf O O O Hf O O O O Hf O Hf O O Hf Hf O O O O O O Ac O Tl O Tl Ac O O", "tags": "10001001011011011111001100001111101001110010110010011001110010110010011122221221212122121122222112222121121211221221121211111121211221122211111111111111", "positions_angstrom": [[3.858, 3.878, 9.079], [0.858, 0.258, 6.628], [0.683, 7.931, 6.28], [0.767, 7.976, 7.91], [4.602, 6.158, 9.989], [5.648, 7.048, 6.534], [1.409, 3.101, 6.693], [4.833, 5.755, 12.66], [6.904, 7.275, 5.482], [3.819, 0.288, 13.01], [1.389, 9.47, 14.744], [8.52, 2.298, 8.155], [4.936, 0.477, 11.726], [9.981, 0.888, 14.894], [2.857, 6.079, 8.0], [2.577, 10.11, 12.184], [3.687, 5.529, 13.803], [10.341, 9.783, 14.431], [9.068, 7.563, 11.487], [2.284, 8.844, 9.827], [10.346, 3.455, 6.434], [1.143, 9.414, 5.746], [3.293, 1.61, 13.791], [10.233, 8.658, 11.618], [4.306, 6.373, 5.878], [8.108, 4.556, 6.934], [7.948, 8.412, 7.567], [8.141, 2.042, 5.682], [9.961, 9.718, 12.816], [7.69, 2.628, 9.5], [8.309, 5.138, 11.781], [1.166, 7.938, 11.916], [4.997, 6.774, 11.414], [8.178, 8.204, 5.946], [5.288, 0.647, 10.134], [1.36, 10.481, 8.15], [1.685, 6.778, 5.752], [2.261, 2.801, 10.866], [5.907, 9.759, 9.43], [1.006, 7.206, 16.735], [8.206, 0.493, 6.236], [6.148, 6.028, 7.682], [9.139, 3.748, 11.865], [6.993, 0.261, 7.33], [2.537, 4.536, 13.007], [2.537, 8.693, 11.416], [1.627, 2.932, 8.28], [8.802, 3.104, 6.759], [10.254, 9.375, 10.129], [5.395, 8.51, 7.264], [6.852, 3.969, 9.185], [8.9, 2.892, 10.53], [2.141, 5.367, 10.474], [9.749, 0.4, 6.75], [2.838, 5.842, 6.406], [2.9, 2.598, 9.357], [8.033, 6.474, 10.911], [6.578, 7.109, 11.289], [6.639, 9.308, 7.999], [1.596, 1.596, 6.06], [1.798, 4.211, 11.559], [2.412, 4.269, 6.12], [3.982, 8.003, 11.671], [6.595, 1.606, 10.061], [9.667, 7.594, 5.756], [8.064, 9.692, 5.241], [3.354, 5.39, 9.356], [0.899, 9.18, 9.001], [7.376, 5.182, 8.251], [8.208, 6.133, 9.32], [0.249, 4.052, 12.023], [3.93, 1.304, 9.396], [4.618, 6.46, 20.948], [4.288, 8.209, 22.759], [3.139, 9.96, 22.333], [7.097, 4.71, 22.712], [8.334, 4.551, 18.715], [9.541, 8.212, 22.756], [7.139, 9.963, 20.753], [5.737, 3.161, 17.084], [0.476, 1.21, 21.226], [9.682, 4.015, 15.25], [5.732, 4.709, 21.234], [6.04, 8.234, 19.078], [3.142, 2.959, 22.33], [1.844, 4.715, 22.709], [5.975, 1.034, 18.87], [7.145, 6.454, 20.751], [3.194, 4.645, 18.66], [7.241, 9.881, 18.763], [4.615, 2.96, 20.94], [4.614, 9.962, 20.948], [9.867, 6.463, 20.943], [1.843, 1.21, 22.699], [9.54, 4.715, 22.759], [2.042, 10.083, 18.62], [0.492, 10.02, 17.311], [8.395, 6.46, 22.336], [5.73, 1.212, 21.238], [9.538, 1.206, 22.754], [8.394, 2.961, 22.341], [9.42, 8.686, 15.184], [1.89, 2.964, 20.746], [2.14, 2.892, 18.478], [4.648, 4.898, 17.153], [7.146, 2.96, 20.755], [3.242, 9.464, 17.096], [9.866, 2.964, 20.951], [3.212, 1.226, 18.556], [9.77, 8.32, 17.171], [9.86, 9.96, 20.938], [7.099, 8.209, 22.705], [9.737, 1.111, 17.723], [1.89, 9.957, 20.746], [1.894, 6.459, 20.746], [7.027, 2.905, 18.62], [7.292, 6.445, 18.583], [4.284, 1.214, 22.758], [2.542, 8.109, 15.761], [3.142, 6.459, 22.334], [1.066, 8.184, 19.104], [8.439, 2.258, 14.915], [1.982, 6.394, 18.526], [0.499, 2.762, 17.186], [0.623, 4.888, 18.73], [2.993, 6.903, 14.237], [0.481, 4.714, 21.232], [4.244, 4.757, 15.08], [1.847, 8.212, 22.703], [8.472, 1.224, 19.179], [4.478, 9.894, 14.19], [8.394, 9.959, 22.335], [7.096, 1.214, 22.714], [9.671, 4.472, 17.251], [6.209, 6.159, 16.934], [4.287, 4.706, 22.753], [0.48, 8.213, 21.228], [5.728, 8.211, 21.234], [6.75, 1.346, 14.96], [3.425, 6.683, 17.147], [5.886, 4.75, 19.116], [0.739, 1.217, 19.157], [8.561, 8.165, 18.79], [8.576, 2.873, 13.061], [4.658, 1.122, 16.264], [8.421, 2.637, 16.996], [6.857, 9.713, 13.5], [2.995, 2.966, 16.585], [7.548, 6.288, 14.788], [1.503, 2.828, 14.771], [8.384, 10.123, 17.121], [8.933, 6.382, 17.016]]}, "structure_after_r2SCAN": {"cell_angstrom": [10.5, 10.5, 28.0], "elements": "O Si Si O O Si Si O O Si O O O O O O Si Si O O O O O Si O O O O O Si O O Si Si Si O O O O O Si O Si O O Si O Si O O O O O O Si Si Si O Si O Si O O O O O Si Si Si O O O O O Hf O O O O O Hf O Hf O Hf O O O O Hf O O O O O Hf O Hf Hf O Hf O O Hf Hf O O O O Hf O O Hf O O Hf Hf O Hf Hf O Hf Hf O O O Hf O O O O Hf O Hf O O Hf Hf O O O O O O Ac O Tl O Tl Ac O O", "tags": "10001001011011011111001100001111101001110010110010011001110010110010011122221221212122121122222112222121121211221221121211111121211221122211111111111111", "positions_angstrom": [[3.868, 3.832, 9.033], [0.858, 0.258, 6.628], [0.683, 7.931, 6.28], [0.767, 7.976, 7.91], [4.612, 6.106, 9.928], [5.648, 7.048, 6.534], [1.409, 3.101, 6.693], [4.898, 5.617, 12.547], [6.904, 7.275, 5.482], [3.849, 0.163, 12.96], [1.402, 9.177, 14.666], [8.52, 2.298, 8.155], [4.946, 0.427, 11.693], [9.962, 0.618, 14.919], [2.857, 6.079, 8.0], [2.593, 10.027, 12.129], [3.775, 5.334, 13.696], [10.355, 9.532, 14.41], [9.109, 7.474, 11.454], [2.302, 8.818, 9.784], [10.346, 3.455, 6.434], [1.143, 9.414, 5.746], [3.333, 1.454, 13.789], [10.266, 8.568, 11.587], [4.306, 6.373, 5.878], [8.108, 4.556, 6.934], [7.948, 8.412, 7.567], [8.141, 2.042, 5.682], [9.985, 9.6, 12.795], [7.689, 2.624, 9.496], [8.321, 5.062, 11.762], [1.2, 7.837, 11.842], [5.031, 6.696, 11.353], [8.178, 8.204, 5.946], [5.304, 0.624, 10.118], [1.36, 10.481, 8.15], [1.685, 6.778, 5.752], [2.26, 2.717, 10.814], [5.941, 9.738, 9.433], [0.976, 6.82, 16.599], [8.206, 0.493, 6.236], [6.148, 6.028, 7.682], [9.153, 3.672, 11.845], [6.993, 0.261, 7.33], [2.595, 4.395, 12.908], [2.566, 8.612, 11.365], [1.627, 2.932, 8.28], [8.802, 3.104, 6.759], [10.262, 9.344, 10.128], [5.395, 8.51, 7.264], [6.852, 3.969, 9.185], [8.937, 2.872, 10.475], [2.134, 5.292, 10.426], [9.749, 0.4, 6.75], [2.838, 5.842, 6.406], [2.918, 2.549, 9.319], [8.065, 6.402, 10.891], [6.605, 7.042, 11.214], [6.639, 9.308, 7.999], [1.596, 1.596, 6.06], [1.799, 4.126, 11.5], [2.412, 4.269, 6.12], [4.012, 7.921, 11.617], [6.602, 1.597, 10.053], [9.667, 7.594, 5.756], [8.064, 9.692, 5.241], [3.356, 5.338, 9.326], [0.899, 9.18, 9.001], [7.376, 5.182, 8.251], [8.254, 6.098, 9.295], [0.264, 3.982, 12.003], [3.96, 1.268, 9.347], [4.58, 6.124, 20.798], [4.25, 7.874, 22.609], [3.101, 9.624, 22.183], [7.058, 4.374, 22.562], [8.301, 4.225, 18.597], [9.503, 7.877, 22.606], [7.101, 9.627, 20.603], [5.768, 2.846, 16.931], [0.437, 0.874, 21.076], [9.686, 3.804, 15.154], [5.694, 4.373, 21.084], [6.004, 7.909, 18.929], [3.104, 2.624, 22.18], [1.806, 4.379, 22.559], [5.938, 0.716, 18.752], [7.107, 6.118, 20.601], [3.172, 4.355, 18.635], [7.216, 9.553, 18.616], [4.577, 2.624, 20.79], [4.576, 9.627, 20.798], [9.828, 6.128, 20.793], [1.805, 0.874, 22.549], [9.502, 4.379, 22.609], [2.012, 9.77, 18.486], [0.495, 9.685, 17.168], [8.357, 6.124, 22.186], [5.692, 0.876, 21.088], [9.5, 0.87, 22.604], [8.355, 2.625, 22.191], [9.45, 8.378, 15.089], [1.852, 2.628, 20.596], [2.102, 2.618, 18.378], [4.602, 4.546, 17.065], [7.107, 2.625, 20.605], [3.231, 9.117, 17.007], [9.828, 2.628, 20.801], [3.147, 0.934, 18.344], [9.763, 7.978, 17.096], [9.822, 9.624, 20.788], [7.061, 7.874, 22.555], [9.736, 0.786, 17.532], [1.852, 9.621, 20.596], [1.856, 6.124, 20.596], [7.021, 2.569, 18.473], [7.253, 6.122, 18.44], [4.246, 0.879, 22.608], [2.508, 7.785, 15.685], [3.104, 6.123, 22.184], [0.988, 7.855, 18.944], [8.438, 2.004, 14.796], [1.959, 6.057, 18.414], [0.514, 2.464, 17.04], [0.602, 4.544, 18.628], [3.08, 6.709, 14.125], [0.443, 4.378, 21.082], [4.313, 4.509, 14.933], [1.808, 7.876, 22.553], [8.452, 0.9, 18.989], [4.507, 9.704, 14.078], [8.355, 9.624, 22.185], [7.058, 0.878, 22.564], [9.648, 4.172, 17.149], [6.167, 5.838, 16.81], [4.248, 4.37, 22.603], [0.441, 7.878, 21.078], [5.69, 7.875, 21.084], [6.792, 1.052, 14.812], [3.39, 6.332, 17.03], [5.847, 4.412, 18.968], [0.698, 0.893, 19.006], [8.53, 7.852, 18.699], [8.589, 2.72, 12.976], [4.612, 0.842, 16.15], [8.434, 2.349, 16.855], [6.866, 9.463, 13.43], [3.041, 2.871, 16.537], [7.52, 6.015, 14.691], [1.54, 2.76, 14.7], [8.395, 9.753, 17.0], [8.888, 6.076, 16.928]]}, "run_times": ["melt and quench of 2 cells with the learned potential PET-MAD, 64 runs (152 atoms): 2,760 to 8,044 s each on 4 vCPUs (AMD EPYC).", "r²SCAN relaxation, 127 runs (152 atoms): 263 to 1,882 s each on 16 vCPUs (AMD EPYC, Intel Xeon).", "HSE06 single point, 4 runs (152 atoms): 665 to 1,235 s each on 16 vCPUs (AMD EPYC, Intel Xeon)."]}